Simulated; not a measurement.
{"formula": "Bi2Ga4O9", "space_group": "Pbam", "property": "relaxed structure and ground state", "method": {"name": "MS2", "program": "VASP 6.6.1", "in_general": "The crystal is relaxed with density functional theory in VASP, a plane-wave PAW code, using MS2, a meta-GGA functional, with spin. DFT starts from a learned potential's guess (PET-MAD or PET-OMat) where that lies near the starting structure, and from the starting structure too where the guess goes far. A few collinear magnetic orders are tried wherever a moment survives, and the relaxation keeps the starting symmetry unless such an order lowers it. All this is at 0 K, for perfectly ordered crystals, without zero-point energy, spin–orbit coupling, a Hubbard U or long-range dispersion forces. VASP gives the energies, forces and stresses, and our own optimiser moves the atoms and the cell, with the stress corrected for the finite cutoff. In our tests, runs on one structure settled in states up to 0.17 eV per atom apart, and volumes were up to 8% too small.", "caveats": ["Spin–orbit coupling, which is left out, may narrow this gap. In our tests on 266 insulators with bismuth, pooled over methods from PBE and r²SCAN to hybrids and G₀W₀, it took 0.45 eV off the gap in the median, and up to 1.7."]}, "values": {"volume_Å3_per_atom": 13.04, "density_g_per_cm3": 7.14, "formation_energy_eV_per_atom": -1.674, "band_gap_eV": 3.05, "least_direct_gap_eV": 3.07, "magnetic_order": "none"}, "structure": {"cell": {"a": 7.932, "b": 8.332, "c": 5.921}, "sites": [["Bi", "4g", 0.1727, 0.3289, 0], ["Ga", "4e", 0, 0, 0.2575], ["Ga", "4h", 0.1488, 0.6646, 0.5], ["O", "2d", 0, 0.5, 0.5], ["O", "4g", 0.1495, 0.0673, 0], ["O", "4h", 0.1309, 0.094, 0.5], ["O", "8i", 0.1293, 0.7925, 0.2415]], "relaxed_in": "MS2", "starting_structure": "a measured one from the Crystallography Open Database", "before_relaxation": {"space_group": "Pbam", "cell": {"a": 7.93, "b": 8.305, "c": 5.898}, "sites": [["Bi", "4g", 0.1744, 0.3284, 0], ["Ga", "4e", 0, 0, 0.2588], ["Ga", "4h", 0.1482, 0.6622, 0.5], ["O", "2d", 0, 0.5, 0.5], ["O", "4g", 0.1471, 0.0722, 0], ["O", "4h", 0.1341, 0.0935, 0.5], ["O", "8i", 0.1305, 0.7922, 0.2432]]}}, "measured": ["Measured at 300 K: a = 7.930 Å, b = 8.305 Å and c = 5.898 Å (Liu et al., Inorganic Chemistry, 2015; COD 4342602). The relaxed volume is 0.7% larger. In the measured cell, the relaxed fractional coordinates put every atom within 0.05 Å of its measured place."], "notes_on_the_results": {"notes": ["Relaxed Bi₂Ga₄O₉: space group Pbam, 30 atoms in the primitive cell, 13.04 Å³ per atom, 7.14 g/cm³", "Neighbours: Bi has 6 O (4 at 2.15 to 2.44 and 2 at 2.97 Å) [4 more O at 3.56 Å]. Ga1 has 6 O (2 at 1.94 and 4 at 2.01 Å) [GaO₆ octahedron, angles 81 to 98°]. Ga2 has 4 O (1 at 1.81, 1 at 1.84 and 2 at 1.87 Å) [GaO₄ tetrahedron, angles 105 to 112°]. O1 has 2 Ga at 1.81 Å (180° apart). O2 has 2 Ga at 2.01 Å and 2 Bi at 2.19 and 2.44 Å. O3 has 3 Ga (1 at 1.84 and 2 at 1.94 Å). O4 has 2 Ga at 1.87 and 2.01 Å and 2 Bi at 2.15 and 2.97 Å. The shortest Ga–Ga distance is 2.87 Å, Bi–Ga 3.33 Å and Bi–Bi 3.95 Å.", "Formation energy: −1.674 eV per atom, from rhombohedral Bi (space group R-3m), α-Ga (space group Cmce) and O₂ molecules.", "Magnetism: no moments survive from a start with parallel spins.", "Band gap (MS2): 3.05 eV, indirect, from a point near k = (0, 0.22, 0) to the zone-boundary point k = (0, 0, 0.5). The least direct gap is 3.07 eV, at the zone-boundary point k = (0, 0, 0.5). Spin–orbit coupling, which is left out, may narrow this gap. In our tests on 266 insulators with bismuth, pooled over methods from PBE and r²SCAN to hybrids and G₀W₀, it took 0.45 eV off the gap in the median, and up to 1.7. Here k is in the reciprocal axes of the conventional cell."]}, "run_times": {"this_calculation": ["VASP, MS2 single point, 2 runs (30 atoms): 4.6 min (3×3×3 k-mesh, spin-polarised, light settings) and 8.6 min (48 k-points) on 16 vCPUs.", "The learned potential PET-OMat, finite-difference Hessian to precondition DFT's relaxation (30 atoms): 12 s on 4 vCPUs (AMD EPYC).", "VASP, MS2 relaxation (30 atoms, 3×3×3 k-mesh, 4 steps): 20 min on 16 vCPUs (AMD EPYC).", "VASP, MS2 single point with band energies (30 atoms, 24 k-points, bands at 91 k-points): 35 min on 16 vCPUs (AMD EPYC).", "Together these used 18 vCPU-hours."]}}